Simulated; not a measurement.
{"formula": "Ag2HgSnSe4", "space_group": "Pmn2_1", "property": "surface energy and work function", "of": {"face": "(1 1 0)", "termination": "HgSe, with AgSe at 0.37 Å beneath it as cut"}, "method": {"name": "r²SCAN+rVV10 on a slab", "program": "dft", "known_error": "In our r²SCAN tests, work functions were 0.2 eV too low on average and up to 0.7 (37 faces of 16 crystals), and five elements' mean surface energies within 21% of measurement; compounds' are untested."}, "notes": ["The surface stress is rough: in our test on one face of a metal, it went from 0.8 to 1.9 N/m with the mesh and the thickness.", "The cut breaks 5.0 Ag–Se (2.62 to 2.67 Å) and 2.5 Hg–Se (2.69 Å) bonds per nm², for the two new faces together.", "The slab is bare and stoichiometric. A learned potential (PET-OMat) chose its cut and starting positions, from which r²SCAN+rVV10 relaxed it, with its middle held. A reconstruction may have been missed, and no other thickness was tried.", "The values leave out spin–orbit coupling.", "The remaining notes are on the crystal's structure and ground state.", "r²SCAN+rVV10 puts Cu's and Ag's filled d levels too high, so such a compound's gap is typically 0.6 to 1.1 eV too narrow, and can close."], "caution": "Some of these results are doubtful; see the notes after them.", "values": {"surface_energy_J_per_m2": 0.29, "work_function_eV": null, "tensile_surface_stress_averaged_over_directions_N_per_m": -0.1, "outer_atoms_move_out_from_slab_middle_A": {"Hg": -0.7, "Se": 0.1}}, "structure": {"cell": {"a": 8.386, "b": 7.45, "c": 7.073}, "sites": [["Ag", "4b", 0.2438, 0.1794, 0], ["Hg", "2a", 0, 0.3518, 0.4695], ["Sn", "2a", 0, 0.6678, 0.9791], ["Se", "2a", 0, 0.3489, 0.8529], ["Se", "2a", 0, 0.6828, 0.3408], ["Se", "4b", 0.2554, 0.1562, 0.3665]], "relaxed_in": "r²SCAN+rVV10", "starting_structure": "a measured one from the Crystallography Open Database", "slab": {"atoms": 32, "thickness_A": 11.1, "surface_cell": {"a": 7.07, "b": 11.22, "gamma": 90.0}}}, "ground_state": {"method": "r²SCAN+rVV10", "program": "dft", "energy_above_hull_meV_per_atom": 14, "magnetic_order": "none"}, "notes_on_the_results": {"notes": ["The crystal has next to no gap, but the slab has one of 0.83 eV, and its Fermi level is taken at the middle of that. So its levels are unreliable, and aren't given as values.", "The atoms of so soft a crystal can stay where the learned potential left them, with forces under the limit, so the outer atoms' moves are unsure."]}, "run_times": {"this_property": ["The learned potential PET-OMat, first guess at the structure, which DFT may not use (16 atoms): 11 s on 4 vCPUs (AMD EPYC).", "The learned potential PET-OMat, screening and relaxations of candidate slabs, 3 runs (at most 112 atoms): from 45 s (1 face) to 5.8 min (14 faces) on 16 vCPUs (AMD EPYC), summing to 7.6 min.", "r²SCAN+rVV10 relaxation in a fixed cell, 4 runs (32 atoms, cell with vacuum): from 81 s (30 k-points, 5 steps) to 2.5 min (30 k-points, 9 steps) on 16 vCPUs, summing to 7.7 min.", "r²SCAN+rVV10 single point, 7 runs: from 58 s (16 atoms, 504 k-points) to 1.7 min (32 atoms, 64 k-points, cell with vacuum) on 16 vCPUs (AMD EPYC), summing to 9.1 min.", "r²SCAN+rVV10 single point with band energies, 4 runs (32 atoms, cell with vacuum): from 77 s (56 k-points, bands at 16 k-points) to 3.7 min (64 k-points, bands at 16 k-points) on 16 vCPUs, summing to 9.5 min.", "Together these used 9.0 vCPU-hours.", "These runs were for 4 cuts of its faces together."]}}